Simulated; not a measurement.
{"formula": "BaCr2O4", "space_group": "Pmmn", "property": "band gap and magnetic moments under pressure", "method": {"name": "r²SCAN+U (U = 1 eV on Cr), from cells of slightly less and more volume with the shape and atoms relaxed, at 0 K", "program": "dft", "known_error": "In our tests of r²SCAN on nine mostly stiff crystals without moments, the gap's dE/d ln V was on average 1.0 eV from the measured one and its dE/dP 7 meV per GPa, though a soft crystal's error per GPa can be many times that, and those tests say nothing of a magnet's slopes."}, "notes": ["The remaining notes are on the crystal's structure and ground state.", "In our tests on oxides, the gap in r²SCAN with a U missed measured ones by 0.5 eV on average, and was about as often too wide as too narrow.", "r²SCAN+U can choose the wrong magnetic order, or give one to a crystal that really has none."], "caution": "The crystal's structure or ground state is in some doubt; see the notes after the results.", "values": {"gap_slope_with_pressure_meV_per_GPa": 13.5, "gap_slope_with_log_volume_eV": -1.73, "least_direct_gap_slope_with_log_volume_eV": -1.78, "log_moment_slope_with_log_volume": 0.21, "hydrostatic_bulk_modulus_GPa": 128}, "structure": {"origin_choice": 2, "cell": {"a": 5.926, "b": 12.321, "c": 5.171}, "sites": [["Ba", "2a", 0.25, 0.25, 0.1323], ["Ba", "2b", 0.25, 0.75, 0.4437], ["Cr", "4c", 0, 0, 0], ["Cr", "4e", 0.25, 0.0052, 0.5022], ["O", "4e", 0.25, 0.086, 0.8311], ["O", "4e", 0.25, 0.5803, 0.1685], ["O", "8g", -0.0029, 0.0871, 0.3335]], "relaxed_in": "r²SCAN+U (U = 1 eV on Cr)", "starting_structure": "a measured one from the Crystallography Open Database"}, "ground_state": {"method": "r²SCAN+U", "program": "dft", "energy_above_hull_meV_per_atom": 0, "band_gap_eV": 2.58, "magnetic_order": "antiferromagnetic"}, "notes_on_the_results": {"notes": ["With 2% less and more volume (steps of 0.02 in ln V), and the shape and atoms relaxed, in the same magnetic order, the pressure changes by +2.67 and −2.47 GPa, which is a bulk modulus of 128 GPa. Each 1% of volume changes a by 0.38%, b by 0.31% and c by 0.32%.", "The r²SCAN+U gap changes by +34 meV when squeezed and by −35 meV when stretched, so dE/d ln V is −1.73 eV and dE/dP is 13.5 meV per GPa.", "The least direct gap changes by +35 meV when squeezed and by −36 meV when stretched, so its dE/d ln V is −1.78 eV and its dE/dP is 13.8 meV per GPa.", "The integral of the spin density's size, which is 0.87 μB per atom, changes by −0.41% when squeezed and by +0.41% when stretched, so d ln m/d ln V is 0.21.", "The remaining notes are on the crystal's structure and ground state.", "In its magnetic order, a distortion shifts atoms by up to 0.05 Å, which is averaged out in the structure that is given."]}, "run_times": {"this_property": ["r²SCAN+U relaxation in a fixed cell, 6 runs (28 atoms, 120 k-points, spin-polarised): from 74 s (2 steps) to 2.5 min (4 steps) on 16 vCPUs (AMD EPYC), summing to 11 min.", "r²SCAN+U single point with band energies, 3 runs (28 atoms, 120 k-points, bands at 31 k-points, spin-polarised): 54 to 69 s each on 16 vCPUs (AMD EPYC), summing to 3.0 min.", "Together these used 3.8 vCPU-hours."]}}